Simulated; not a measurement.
{"formula": "Mg5NiRh4", "space_group": "P4/mmm", "property": "orbital make-up of the electronic states", "method": {"name": "r²SCAN, with Löwdin's projections of the states", "program": "our DFT code", "known_error": "In our tests on 61 crystals, our DFT code and VASP agreed within 0.05 eV on a centre and 1 point on a share nine times in ten, but another choice of orbitals often changes a share by 10 to 60% of itself, and typically moves a centre by 0.1 eV, or by 0.3 for an early metal's d and 0.7 for a metal's p."}, "notes": ["Our DFT code projects the states on free atoms' orbitals, made orthogonal by Löwdin's method, and our own script averages over energy, so counts and shares are approximate.", "A shell's centre is the mean energy of the middle 80% of its filled states, over all its element's atoms, and its marks are the means around their 10% and 90% points. Its count includes its share of the bonds, so a formally empty shell has one too.", "Energies are from the Fermi level, and states are counted down to −12 eV. A shell may have gaps between its marks, so its centre is a mean and needn't be a level. Weight in a distant band can pull a mark far out, and the centre too.", "Densities of states are of both spins, and are converged to about 5%, except beside narrow peaks and in dips. Those at the Fermi level are averaged over about 0.1 eV, so beside a steep edge they take in its tail.", "The rest of the states lies in shells that aren't named, such as most elements' outer s, or in no orbital, as between the atoms. Most metals' empty p shells aren't projected on, so their neighbours' counts and shares take in part of that weight."], "caution": "The crystal's structure or ground state is in some doubt; see the notes after the results.", "values": {"filled_shells": {"Ni 3d": {"electrons_per_atom": 9.1, "centre_eV": -1.38, "lower_mark_eV": -2.5, "upper_mark_eV": -0.7}, "Rh 4d": {"electrons_per_atom": 8.9, "centre_eV": -1.76, "lower_mark_eV": -3.3, "upper_mark_eV": -0.6}}, "states_at_the_fermi_level_per_eV_per_atom": 0.43, "mean_states_per_eV_per_atom_in_ranges_from_the_fermi_level": {"−1.5 to 0 eV": 1.62, "−0.3 to 0 eV": 0.57, "0 to 0.3 eV": 0.4, "0 to 1.5 eV": 0.28}, "shares_at_the_fermi_level_percent": {"Rh 4d": 52, "Ni 3d": 12, "the rest": 37}, "states_at_the_fermi_level_per_eV_per_atom_of_its_element": {"Ni 3d": 0.5, "Rh 4d": 0.55}}, "structure": {"cell": {"a": 3.09, "c": 15.257}, "sites": [["Mg", "1a", 0, 0, 0], ["Mg", "2g", 0, 0, 0.2023], ["Mg", "2g", 0, 0, 0.4022], ["Ni", "1d", 0.5, 0.5, 0.5], ["Rh", "2h", 0.5, 0.5, 0.1013], ["Rh", "2h", 0.5, 0.5, 0.3052]], "relaxed_in": "r²SCAN", "starting_structure": "a calculated one from the Alexandria database"}, "ground_state": {"method": "r²SCAN", "program": "our DFT code", "energy_above_hull_meV_per_atom": 16, "magnetic_order": "antiferromagnetic", "kind_of_order_is_decided_in_this_method": false}, "notes_on_the_results": {"notes": ["Within 1.5 eV of the Fermi level the density of states, per eV and atom and averaged over about 0.1 eV, is highest (2.57) at −0.95 eV. It stays above half of that from −1.68 to −0.48 eV, which reaches beyond those 1.5 eV. Within 1.5 eV of the Fermi level it is lowest (0.18) at +1.25 eV.", "The remaining notes are on the crystal's structure and ground state.", "The magnetic order is undecided, since the lowest states are too close to rank with confidence. DFT often gives a metal weak moments that the real one lacks, so this one's may not be real."]}, "run_times": {"this_property": ["Our DFT code, r²SCAN single point with density of states (20 atoms, 432 k-points, 1,323-point k-mesh for the density of states, spin-polarised): 2.2 min on 16 vCPUs (AMD EPYC)."]}}